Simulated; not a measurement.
{"formula": "Cs2PtTeSe", "space_group": "Imm2", "property": "relaxed structure and formation energy", "method": {"name": "r²SCAN+rVV10", "program": "our DFT code"}, "notes": ["A learned potential took the relaxation's first steps, and DFT finished it. No distortion of lower symmetry was looked for, except any that an order of spins or orbitals brings, so the crystal may be unstable against one.", "The values with spin–orbit coupling rest on a further run, with no atom moved. All the others leave it out. In our tests on six compounds, our DFT code and VASP differed by 0.01 eV per atom on average in the coupling's effect on the formation energy.", "The hull is built from a list of measured and predicted phases of these elements, in the same method. Most of those were relaxed by a learned potential and then loosely by DFT, which in a few left the potential's cell as it was.", "In our tests the cohesive energies of 22 transition metals missed by 0.4 eV per atom on average, and a compound carries its elements' errors in proportion.", "The formation energy is relative to bcc Cs, fcc Pt, trigonal Te and trigonal Se.", "Our list of phases has no other structure of this formula, so none was compared.", "Without spin–orbit coupling, a narrow gap in r²SCAN+rVV10 of a compound of Sb, Te, Hg or Tl can be too wide as well as too narrow."], "values": {"formation_energy_eV_per_atom": -1.021, "energy_above_hull_meV_per_atom": 15, "cohesive_energy_eV_per_atom": 3.6, "band_gap_eV": 1.17, "gap_is_direct": false, "least_direct_gap_eV": 1.72, "density_g_per_cm3": 6.42, "volume_Å3_per_atom": 34.52, "magnetic_order": "none", "formation_energy_with_spin_orbit_eV_per_atom": -1.001, "band_gap_with_spin_orbit_eV": 1.11, "least_direct_gap_with_spin_orbit_eV": 1.64, "dimensions_of_bonding": 3, "is_polar": true, "nearest_neighbours_Å": {"Pt–Se": 2.53, "Pt–Te": 2.63, "Cs–Se": 3.65}, "neighbours": {"Cs": "3 Se (2 at 3.65 and 1 at 3.78 Å) and 3 Te (1 at 3.66 and 2 at 3.82 Å)", "Pt": "2 Se at 2.53 Å and 2 Te at 2.63 Å [PtSe₂Te₂ square, angles 81 to 102°]", "Te": "2 Pt at 2.63 Å (97° apart) and 6 Cs (2 at 3.66 and 4 at 3.82 Å)", "Se": "2 Pt at 2.53 Å (102° apart) and 6 Cs (4 at 3.65 and 2 at 3.78 Å)"}, "shortest_distances_of_other_pairs_Å": {"Cs–Pt": 3.87, "Cs–Cs": 3.93, "Pt–Pt": 3.93}, "lowest_mixture_of_other_formulas": [{"formula": "Cs2PtSe2", "space_group": "Immm", "share_of_atoms": 0.5, "formation_energy_eV_per_atom": -1.088, "structure_is_by_analogy": true}, {"formula": "Cs2PtTe2", "space_group": "Immm", "share_of_atoms": 0.5, "formation_energy_eV_per_atom": -0.983, "structure_is_by_analogy": true}], "energy_above_that_mixture_meV_per_atom": 15}, "structure": {"cell": {"a": 3.926, "b": 10.944, "c": 8.034}, "sites": [["Cs", "4d", 0, 0.196, 0], ["Pt", "2a", 0, 0, 0.474], ["Te", "2b", 0, 0.5, 0.1912], ["Se", "2b", 0, 0.5, 0.7754]], "relaxed_in": "r²SCAN+rVV10", "before_relaxation": {"source": "a calculated one from the Open Quantum Materials Database", "space_group": "Imm2", "cell": {"a": 3.989, "b": 11.095, "c": 8.124}, "sites": [["Cs", "4d", 0, 0.1973, 0], ["Pt", "2a", 0, 0, 0.4812], ["Te", "2b", 0, 0.5, 0.1954], ["Se", "2b", 0, 0.5, 0.7842]]}}, "notes_on_the_results": {"notes": ["Through its 2 Te and 2 Se, Pt shares edges with 2 Pt. That count leaves out Cs.", "No moments survive from a start with parallel spins.", "The band gap is indirect, from Γ to a point near k = (0.28, 0, 0.56). The least direct gap lies at the zone-boundary point k = (0.5, 0.5, 0.5). Here k is in the reciprocal axes of the conventional cell."], "on_the_method": {"known_error": "On compounds with a large volume per atom in our tests, it missed measured formation enthalpies by 0.06 eV per atom and volumes by 1.7% on average. Its competing phases and elements may have used any of our builds. Put on one zero, their energies agreed within 0.13 meV per atom in nine of ten, but about one magnetic run in fifty ended in another state."}}, "run_times": {"relaxation_and_ground_state": ["The learned potential PET-MAD, first guess at the structure, which DFT may not use (5 atoms): 8 s on 4 vCPUs (Intel Xeon).", "Our DFT code, r²SCAN+rVV10 single point, 3 runs (5 atoms): from 5 s (45 k-points) to 14 s (288 k-points) on 4 vCPUs (Intel Xeon), summing to 33 s.", "Our DFT code, r²SCAN+rVV10 relaxation (5 atoms, 48 k-points, 6 steps): 11 s on 4 vCPUs (Intel Xeon).", "Our DFT code, r²SCAN+rVV10 single point with band energies, 2 runs (5 atoms, 72 k-points): 11 s (bands at 37 k-points) and 13 s (bands at 76 k-points) on 4 vCPUs (Intel Xeon).", "Our DFT code, r²SCAN+rVV10+SOC single point with band energies (5 atoms, 45 k-points, bands at 12 k-points): 14 s on 4 vCPUs (Intel Xeon).", "Together these used 6.0 vCPU-minutes."]}}